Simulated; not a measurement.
{"formula": "Ni2InGa", "space_group": "P4/mmm", "property": "Bader charges", "method": {"name": "r²SCAN, with Bader's analysis of the density", "program": "our DFT code", "known_error": "In our tests on over 100 crystals, our DFT code's and VASP's mean charges of an element differed by 0.01 e in the median, and by about 0.3 e at most, in perchlorates, where our DFT code's match a calculation with all the electrons."}, "notes": ["A Bader charge is not an oxidation state: in a salt it's usually smaller, and in an alloy it also counts how the atoms share the space.", "Our own script averages the atoms' charges, and gives any maximum of the density on a bond between two like atoms of a non-metal or metalloid to those atoms.", "Electrons between the atoms, as in an electride, count as an atom's unless the density has a maximum there."], "structure": {"cell": {"a": 2.942, "c": 6.257}, "sites": [["Ni", "2g", 0, 0, 0.2855], ["In", "1c", 0.5, 0.5, 0], ["Ga", "1d", 0.5, 0.5, 0.5]], "relaxed_in": "r²SCAN", "starting_structure": "a calculated one from the Alexandria database"}, "values": {"mean_charges_e": {"Ni": -0.34, "In": 0.34, "Ga": 0.34}, "mean_basin_volumes_Å3": {"Ni": 12.8, "In": 16.5, "Ga": 12.0}}, "ground_state": {"method": "r²SCAN", "program": "our DFT code", "energy_above_hull_meV_per_atom": 74, "magnetic_order": "none"}, "notes_on_the_results": {"notes": ["The remaining notes are on the crystal's structure and ground state.", "Another structure of this formula, one from Alexandria in space group P6_3/mmc, lies 53 meV per atom below the crystal."]}, "run_times": {"this_property": ["Our DFT code, r²SCAN single point with Bader charges (4 atoms, 3,888 k-points): 43 s on 4 vCPUs (Intel Xeon)."]}}